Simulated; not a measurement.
{"formula": "Zr4CuP", "space_group": "P4/mcc", "property": "surface energy and work function", "of": {"face": "(1 0 0)", "terminations": ["Cu, with Zr at 1.04 Å beneath it as cut", "Zr, with Zr at 1.21 Å and P at 2.21 Å beneath it as cut"]}, "method": {"name": "r²SCAN on a slab", "program": "dft", "known_error": "In our r²SCAN tests, work functions were 0.2 eV too low on average and up to 0.7 (37 faces of 16 crystals), and five elements' mean surface energies within 21% of measurement; compounds' are untested."}, "notes": ["The surface stress is rough: in our test on one face of a metal, it went from 0.8 to 1.9 N/m with the mesh and the thickness.", "The cut breaks 28.7 Zr–Zr (2.88 to 3.51 Å) and 23.0 Zr–Cu (2.82 Å) bonds per nm², for the two new faces together.", "The slab's two sides differ, so its energy and stress are their means, and any pair of numbers is in the order of the terminations.", "The slab is bare and stoichiometric. A learned potential (PET-OMat) chose its cut and starting positions, from which r²SCAN relaxed it, with its middle held. A reconstruction may have been missed, and no other thickness was tried."], "structure": {"cell": {"a": 6.499, "c": 5.355}, "sites": [["Zr", "8m", 0.1599, 0.3465, 0], ["Cu", "2a", 0, 0, 0.25], ["P", "2c", 0.5, 0.5, 0.25]], "relaxed_in": "r²SCAN", "starting_structure": "a calculated one from the Materials Project", "slab": {"atoms": 24, "thickness_A": 13.0, "surface_cell": {"a": 5.36, "b": 6.5, "gamma": 90.0}}}, "values": {"mean_surface_energy_J_per_m2": 1.97, "work_function_eV": [3.91, 3.4], "mean_tensile_surface_stress_averaged_over_directions_N_per_m": 1.9, "outer_atoms_move_out_from_slab_middle_A": [{"Cu": -0.1}, {"Zr": -0.14}]}, "ground_state": {"method": "r²SCAN", "program": "dft", "energy_above_hull_meV_per_atom": 65, "magnetic_order": "none"}, "notes_on_the_results": {"notes": ["Another cut of this face gives 1.97 J/m²."]}, "run_times": {"this_property": ["The learned potential PET-OMat, first guess at the structure, which DFT may not use (12 atoms): 7 s on 4 vCPUs (Intel Xeon).", "The learned potential PET-OMat, screening and relaxations of candidate slabs, 4 runs (at most 112 atoms): from 37 s (1 face) to 3.1 min (13 faces) on 16 vCPUs, summing to 5.5 min.", "r²SCAN relaxation in a fixed cell, 5 runs (cell with vacuum): from 29 s (24 atoms, 36 k-points, 5 steps) to 92 s (36 atoms, 30 k-points, 6 steps) on 16 vCPUs (AMD EPYC), summing to 4.7 min.", "r²SCAN single point, 6 runs: from 22 s (24 atoms, 99 k-points, cell with vacuum) to 86 s (48 atoms, 36 k-points, cell with vacuum) on 16 vCPUs (AMD EPYC), summing to 5.0 min.", "r²SCAN single point, 4 runs: from 25 s (12 atoms, 1,053 k-points) to 89 s (24 atoms, 468 k-points) on 4 vCPUs, summing to 3.4 min.", "Together these used 4.3 vCPU-hours.", "These runs were for 5 cuts of its faces together."]}}